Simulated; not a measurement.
{"formula": "Rb2NpBr4Cl2", "space_group": "C2/m", "property": "Mössbauer parameters", "of": {"nucleus": "237Np"}, "method": {"name": "r²SCAN", "program": "dft", "known_error": "In our tests its isomer shifts missed 6 measured ones by 6 mm/s on average, of a range of 92."}, "notes": ["The parameters are for atoms at rest. They are calculated with harder PAW data than usual. Velocities are for the γ ray of 59.54 keV. They are calculated without the U, on the structure and in the magnetic order that r²SCAN+U gave. The coupling is eQVzz, for the ground level's tabulated quadrupole moment Q of +3886 mb (Stone, IAEA, INDC(NDS)-0833, 2021).", "The isomer shift is against NpAl₂, from the density at the nucleus by a straight line that is fitted to the measured shifts of 6 sites. So few sites, of which only one is in a metal, make the known error itself unsure. The one of Np(VI) was missed by 16 mm/s when it was left out of the fit. We haven't compared this nucleus's calculated couplings with measured ones.", "Spin–orbit coupling is left out, which can move the gradients at and beside Np. In our tests it moved some heavy elements' by next to nothing, and Bi's in Bi₂Se₃ by over half.", "The gradients are those of the magnetic state, whose order, uneven filling of the orbitals or slight distortion can give a site a gradient or an asymmetry that the structure's symmetry forbids.", "The remaining notes are on the crystal's structure and ground state.", "The ground state's moments on neptunium are the spins alone, without the orbital moments that spin–orbit coupling brings. The real moments on neptunium, and their order, may be quite different, or they may vanish.", "With spin–orbit coupling a gap in r²SCAN+U is usually too narrow, so it needn't be nearer the real one than the gap without.", "r²SCAN+U can choose the wrong magnetic order, or give one to a crystal that really has none."], "caution": "The crystal's structure or ground state is in some doubt; see the notes after the results.", "values": {"sites": {"Np": {"isomer_shift_mm_per_s": -3, "quadrupole_coupling_mm_per_s": null}}}, "structure": {"cell": {"a": 12.852, "b": 7.76, "c": 6.337, "beta": 96.49}, "sites": [["Rb", "4i", 0.3383, 0, 0.7216], ["Np", "2a", 0, 0, 0], ["Br", "8j", 0.0983, 0.2569, 0.7899], ["Cl", "4i", 0.1572, 0, 0.2938]], "relaxed_in": "r²SCAN+U (U = 1 eV on Np)", "starting_structure": "a calculated one from the Alexandria database"}, "ground_state": {"method": "r²SCAN+U", "program": "dft", "energy_above_hull_meV_per_atom": 6, "magnetic_order": "antiferromagnetic", "kind_of_order_is_decided_in_this_method": false}, "notes_on_the_results": {"notes": ["At Np the calculation gives a quadrupole coupling eQVzz of −28.98 mm/s, from Vzz = −14.8 towards a neighbouring Cl and η = 0.20, with Vzz in 10²¹ V/m².", "No quadrupole coupling is given as a value, since the f shell may be partly filled, and this calculation can't be relied on for which of its orbitals are filled.", "No hyperfine field is given, since at Np it usually comes mostly from the 5f electrons' orbital moment, which needs spin–orbit coupling.", "The remaining notes are on the crystal's structure and ground state.", "The magnetic order is undecided, since the lowest states are too close to rank with confidence.", "The gap depends on the order: in r²SCAN+U and on the same k-points, another state, with a net moment of 3.0 μB per formula unit, has a gap that is 0.19 eV narrower.", "The electrons with a U may settle in several states, and this is the lowest that a search found in this cell."]}, "run_times": {"this_property": ["r²SCAN single point, 2 runs (18 atoms, spin-polarised): 39 s (18 k-points) and 2.5 min (75 k-points) on 16 vCPUs (Intel Xeon).", "r²SCAN single point with electric field gradients (18 atoms, 75 k-points, spin-polarised, 800 eV cutoff): 7.1 min on 16 vCPUs (Intel Xeon).", "Together these used 2.7 vCPU-hours."]}}